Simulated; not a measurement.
{"formula": "Er3Ni13B2", "space_group": "P6/mmm", "property": "Bader charges", "method": {"name": "r²SCAN, with Bader's analysis of the density", "program": "our DFT code", "known_error": "In our tests on ten compounds of lanthanides with 4f in the core, our DFT code's charge on the lanthanide was 0.03 to 0.08 e higher than VASP's, and no other element's differed by more."}, "notes": ["A Bader charge is not an oxidation state: in a salt it's usually smaller, and in an alloy it also counts how the atoms share the space.", "Our own script averages the atoms' charges, and gives any maximum of the density on a bond between two like atoms of a non-metal or metalloid to those atoms.", "Electrons between the atoms, as in an electride, count as an atom's unless the density has a maximum there.", "The remaining notes are on the crystal's structure and ground state.", "Er is calculated as trivalent, with its 4f electrons held in the core, so their moment and levels are left out. Its PAW file is pslibrary's, regenerated with an added f projector that was set by agreement with VASP."], "caution": "The crystal's structure or ground state is in some doubt; see the notes after the results.", "structure": {"cell": {"a": 4.872, "c": 10.782}, "sites": [["Er", "1a", 0, 0, 0], ["Er", "2e", 0, 0, 0.3272], ["Ni", "3g", 0.5, 0, 0.5], ["Ni", "4h", "1/3", "2/3", 0.3198], ["Ni", "6i", 0.5, 0, 0.1342], ["B", "2c", "1/3", "2/3", 0]], "relaxed_in": "r²SCAN", "starting_structure": "a calculated one from the Materials Project"}, "values": {"mean_charges_e": {"Er": 1.64, "Ni": -0.33, "B": -0.33}, "mean_basin_volumes_Å3": {"Er": 14.3, "Ni": 12.6, "B": 7.6}}, "ground_state": {"method": "r²SCAN", "program": "our DFT code", "energy_above_hull_meV_per_atom": 3, "magnetic_order_without_4f_moments": "antiferromagnetic", "kind_of_order_is_decided_in_this_method": false}, "notes_on_the_results": {"notes": ["The remaining notes are on the crystal's structure and ground state.", "The magnetic order is undecided, since the lowest states are too close to rank with confidence. DFT often gives a metal weak moments, outside its 4f shells, that the real one lacks, so this one's may not be real. In the real crystal, ordered 4f spins can induce such weak moments, and set their order."]}, "run_times": {"this_property": ["Our DFT code, r²SCAN single point with Bader charges (36 atoms, 300 k-points, spin-polarised): 82 s on 16 vCPUs (AMD EPYC)."]}}